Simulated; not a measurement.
{"formula": "Ag2Ni2AsO6", "space_group": "C2/m", "property": "orbital make-up of the electronic states", "method": {"name": "r²SCAN+U (U = 2.4 eV on Ni), with Löwdin's projections of the states", "program": "our DFT code", "known_error": "In our tests on eleven compounds of Cr to Ni, VASP's U, which acts on other orbitals than our DFT code's, gave the d states 1 to 9 points more of the valence edge, in one made the lowest empty state another band's, and moved the d states' centre up by up to 0.4 eV and the anion's p down by up to 0.6 in the five where those were compared, while another choice of orbitals often changes a share by 10 to 60% of itself."}, "notes": ["Our DFT code projects the states on free atoms' orbitals, made orthogonal by Löwdin's method, and our own script averages over energy, so counts and shares are approximate.", "A shell's centre is the mean energy of the middle 80% of its filled states, over all its element's atoms, and its marks are the means around their 10% and 90% points. Its count includes its share of the bonds, so a formally empty shell has one too.", "What a shell has below the lowest energy that is counted, as in the 2s bands of N, O and F, is left out, so its count can be short.", "Energies are from the Fermi level, and states are counted down to −12 eV, or −17 for As 4s. A shell may have gaps between its marks, so its centre is a mean and needn't be a level. Weight in a distant band can pull a mark far out, and the centre too.", "The U lowers the filled states of the shell that it acts on and raises the empty ones, so these figures depend on its size.", "Densities of states are of both spins, and are converged to about 5%, except beside narrow peaks and in dips. Those at the Fermi level are averaged over about 0.1 eV, so beside a steep edge they take in its tail.", "The rest of the states lies in shells that aren't named, such as most elements' outer s, or in no orbital, as between the atoms. Most metals' empty p shells aren't projected on, so their neighbours' counts and shares take in part of that weight.", "The remaining notes are on the crystal's structure and ground state.", "r²SCAN+U can choose the wrong magnetic order, or give one to a crystal that really has none."], "caution": "The crystal's structure or ground state is in some doubt; see the notes after the results.", "values": {"filled_shells": {"Ag 4d": {"electrons_per_atom": 9.7, "centre_eV": -2.98, "lower_mark_eV": -4.6, "upper_mark_eV": -1.5}, "Ni 3d": {"electrons_per_atom": 8.2, "centre_eV": -2.99, "lower_mark_eV": -5.7, "upper_mark_eV": -1.2}, "As 4s": {"electrons_per_atom": 0.7, "centre_eV": -9.93, "lower_mark_eV": -10.1, "upper_mark_eV": -7.0}, "As 4p": {"electrons_per_atom": 1.1, "centre_eV": -6.17, "lower_mark_eV": -7.1, "upper_mark_eV": -2.8}, "O 2p": {"electrons_per_atom": 5.0, "centre_eV": -3.73, "lower_mark_eV": -6.8, "upper_mark_eV": -1.0}}, "states_at_the_fermi_level_per_eV_per_atom": 0.29, "mean_states_per_eV_per_atom_in_ranges_from_the_fermi_level": {"−1.5 to 0 eV": 0.55, "−0.3 to 0 eV": 0.38, "0 to 0.3 eV": 0.22, "0 to 1.5 eV": 0.061}, "shares_at_the_fermi_level_percent": {"O 2p": 66, "Ni 3d": 20, "Ag 4d": 10, "the rest": 4}, "states_at_the_fermi_level_per_eV_per_atom_of_its_element": {"Ag 4d": 0.15, "Ni 3d": 0.32, "As 4s": 0.001, "As 4p": 0.004, "O 2p": 0.36}}, "structure": {"cell": {"a": 5.047, "b": 8.85, "c": 5.951, "beta": 90.41}, "sites": [["Ag", "4g", 0, 0.1592, 0], ["Ni", "4h", 0, 0.3362, 0.5], ["As", "2c", 0, 0, 0.5], ["O", "4i", 0.2995, 0, 0.6684], ["O", "8j", 0.1524, 0.1544, 0.3296]], "relaxed_in": "r²SCAN+U (U = 2.4 eV on Ni)", "starting_structure": "a calculated one from the Alexandria database"}, "ground_state": {"method": "r²SCAN+U", "program": "our DFT code", "energy_above_hull_meV_per_atom": 30, "magnetic_order": "ferromagnetic", "kind_of_order_is_decided_in_this_method": false}, "notes_on_the_results": {"notes": ["Within 1.5 eV of the Fermi level the density of states, per eV and atom and averaged over about 0.1 eV, is highest (0.84) at −1.05 eV. Within 1.5 eV of the Fermi level it is lowest (0.000) at +1.30 eV.", "The remaining notes are on the crystal's structure and ground state.", "The magnetic order is undecided, since the lowest states are too close to rank with confidence.", "The electrons with a U may settle in several states, and this is the lowest that a search found in this cell.", "The ground state's Fermi level lies about 0.6 eV below a gap of about 1.3 eV, with 1 hole between them for every 11 atoms.", "The crystal comes out as a metal with its U, which suits insulators: a U favours moments, and an order of charges or orbitals that would open a gap can be missed."]}, "run_times": {"this_property": ["Our DFT code, r²SCAN+U single point with density of states (11 atoms, 384 k-points, 2,475-point k-mesh for the density of states, spin-polarised): 82 s on 16 vCPUs (AMD EPYC)."]}}